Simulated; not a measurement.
{"formula": "TiCl4", "space_group": "P2_1/c", "property": "relaxed structure and formation energy", "method": {"name": "r²SCAN+rVV10", "program": "dft", "known_error": "On crystals of molecules or chains in our tests, it missed measured formation enthalpies by 0.07 eV per atom and volumes by 3% on average. Its competing phases and elements may have used any of our builds. Put on one zero, their energies agreed within 0.13 meV per atom in nine of ten, but about one magnetic run in fifty ended in another state."}, "notes": ["A learned potential took the relaxation's first steps, and DFT finished it. No distortion of lower symmetry was looked for, except any that an order of spins or orbitals brings, so the crystal may be unstable against one.", "The hull is built from a list of measured and predicted phases of these elements, in the same method. Most of those were relaxed by a learned potential and then loosely by DFT, which in a few left the potential's cell as it was.", "In our tests the cohesive energies of 22 transition metals missed by 0.4 eV per atom on average, and a compound carries its elements' errors in proportion.", "The cohesive energy is relative to free atoms, and not to free molecules.", "A label such as Cl1 counts that element's sites, in the structure's order.", "A real form can lie above another if it is made at high pressure or temperature. DFT can also misrank two forms, as r²SCAN puts rutile above anatase, and hcp Co above bcc.", "In a crystal of molecules, the gap in r²SCAN+rVV10 was typically 35 to 45% narrower than by G₀W₀ in our tests."], "structure": {"cell": {"a": 9.558, "b": 6.406, "c": 9.577, "beta": 102.05}, "sites": [["Ti", "4e", 0.25, 0.0786, 0.3698], ["Cl", "4e", 0.0676, 0.0767, 0.1911], ["Cl", "4e", 0.1916, 0.581, 0.0495], ["Cl", "4e", 0.311, 0.1009, 0.9274], ["Cl", "4e", 0.427, 0.5832, 0.8065]], "relaxed_in": "r²SCAN+rVV10", "before_relaxation": {"source": "a measured one from the Crystallography Open Database", "space_group": "P2_1/c", "cell": {"a": 9.67, "b": 6.474, "c": 9.682, "beta": 102.17}, "sites": [["Ti", "4e", 0.2491, 0.0767, 0.3667], ["Cl", "4e", 0.0686, 0.0749, 0.1911], ["Cl", "4e", 0.1932, 0.5797, 0.0447], ["Cl", "4e", 0.3102, 0.1077, 0.9235], ["Cl", "4e", 0.4228, 0.5833, 0.8043]]}}, "values": {"formation_energy_eV_per_atom": -1.886, "energy_above_hull_meV_per_atom": 12, "cohesive_energy_eV_per_atom": 3.92, "band_gap_eV": 3.61, "gap_is_direct": false, "least_direct_gap_eV": 3.65, "density_g_per_cm3": 2.2, "volume_Å3_per_atom": 28.67, "magnetic_order": "none", "dimensions_of_bonding": 0, "is_polar": false, "nearest_neighbours_Å": {"Ti–Cl": 2.17}, "neighbours": {"Ti": "4 Cl (3 at 2.17 and 1 at 2.18 Å) [TiCl₄ tetrahedron]", "Cl1": "1 Ti at 2.17 Å", "Cl2": "1 Ti at 2.17 Å", "Cl3": "1 Ti at 2.17 Å", "Cl4": "1 Ti at 2.18 Å"}, "lowest_mixture_of_other_formulas": [{"formula": "TiCl3", "space_group": "R-3", "share_of_atoms": 0.8, "formation_energy_eV_per_atom": -1.986, "structure_is_from": "the Materials Project"}, {"formula": "Cl2", "space_group": "Cmce", "share_of_atoms": 0.2, "formation_energy_eV_per_atom": -0.207, "structure_is_from": "the Materials Project"}], "energy_above_that_mixture_meV_per_atom": -256}, "measured": ["Measured at 150 K: a = 9.670 Å, b = 6.474 Å, c = 9.682 Å and β = 102.17° (Dawson et al., Acta Crystallographica E, 2002; COD 2201249). The relaxed volume is 3.2% smaller. In the measured cell, the relaxed fractional coordinates put every atom within 0.06 Å of its measured place.", "The measured melting point is 249 K (assessed in the NIST-JANAF Thermochemical Tables).", "The measured isotropic chemical shift of its Ti atoms is 5 ppm, relative to liquid TiCl₄, below room temperature, by solid-state NMR (Blaakmeer et al., The Journal of Physical Chemistry C, 2019).", "Measured: density 2.06 g/cm³ (solid state).", "Measured: volume 29.62 Å³/atom (150 K, diffraction)."], "notes_on_the_results": {"notes": ["The strongest bonds, judged by their lengths, form separate TiCl₄ groups, and the shortest contact between those is Cl–Cl at 3.67 Å.", "The formation energy is relative to ω-Ti (lower in r²SCAN+rVV10 than its usual form) and Cl₂ molecules.", "The crystal lies 12 meV per atom above another structure of this formula, one built by analogy with a form of TiI₄, in space group C2/c. That structure has a formation energy of −1.897 eV per atom and 24.4 Å³ per atom, and is listed with 10 atoms in its primitive cell. On its own mesh of k-points, that structure's gap is 2.6 eV in r²SCAN+rVV10.", "No moments survive from a start with parallel spins.", "The band gap is indirect, from a point near k = (0.39, 0, 0.23) to the zone-boundary point k = (0, 0.5, 0.5). The least direct gap lies at a point near k = (0, 0.43, 0). Here k is in the reciprocal axes of the conventional cell."]}, "run_times": {"relaxation_and_ground_state": ["r²SCAN+rVV10 single point (20 atoms, 18 k-points, spin-polarised): 15 s on 16 vCPUs (Intel Xeon).", "r²SCAN+rVV10 relaxation, 2 runs (20 atoms): 9 s (72 k-points, 2 steps) and 12 s (18 k-points, 6 steps) on 16 vCPUs (AMD EPYC).", "r²SCAN+rVV10 single point with band energies, 3 runs (20 atoms, 18 k-points): from 7 s (bands at 20 k-points) to 43 s (bands at 63 k-points) on 16 vCPUs, summing to 80 s.", "r²SCAN+rVV10 single point with band energies (20 atoms, 18 k-points, bands at 5 k-points): 8 s on 4 vCPUs (AMD EPYC).", "Together these used 31 vCPU-minutes."]}}